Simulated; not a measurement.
{"formula": "Hg2WO4", "space_group": "C2/c", "property": "orbital make-up of the electronic states", "method": {"name": "r²SCAN, with Löwdin's projections of the states", "program": "our DFT code", "known_error": "In our tests on 61 crystals, our DFT code and VASP agreed within 0.05 eV on a centre and 1 point on a share nine times in ten, but another choice of orbitals often changes a share by 10 to 60% of itself, and typically moves a centre by 0.1 eV, or by 0.3 for an early metal's d and 0.7 for a metal's p."}, "notes": ["Our DFT code projects the states on free atoms' orbitals, made orthogonal by Löwdin's method, and our own script averages over energy, so counts and shares are approximate.", "A shell's centre is the mean energy of the middle 80% of its filled states, over all its element's atoms, and its marks are the means around their 10% and 90% points. Its count includes its share of the bonds, so a formally empty shell has one too.", "What a shell has below the lowest energy that is counted, as in the 2s bands of N, O and F, is left out, so its count can be short.", "Energies are from the valence-band top, and states are counted down to −12 eV, or −17 for Hg 5d. A shell may have gaps between its marks, so its centre is a mean and needn't be a level. Weight in a distant band can pull a mark far out, and the centre too.", "The shares of the highest filled and the lowest empty state are means over any states that are degenerate with them. Those within 0.3 eV can differ, since a flatter band nearby can outweigh that state.", "These states are calculated without spin–orbit coupling, which would split Hg 5d and W 5d.", "The remaining notes are on the crystal's structure and ground state.", "The gap in r²SCAN is typically 20 to 30% too narrow, by our tests."], "caution": "Some of these results are doubtful; see the notes after them.", "structure": {"cell": {"a": 8.793, "b": 11.67, "c": 4.934, "beta": 114.98}, "sites": [["Hg", "8f", 0.1416, 0.1109, 0.4785], ["W", "4e", 0, 0.5981, 0.25], ["O", "8f", 0.1328, 0.4514, 0.1496], ["O", "8f", 0.1426, 0.3075, 0.7018]], "relaxed_in": "r²SCAN", "starting_structure": "a calculated one from the Materials Project"}, "values": {"filled_shells": {"Hg 5d": {"electrons_per_atom": 9.9, "centre_eV": -5.47, "lower_mark_eV": -6.7, "upper_mark_eV": -3.8}, "W 5d": {"electrons_per_atom": 3.1, "centre_eV": -4.56, "lower_mark_eV": -6.4, "upper_mark_eV": -2.8}, "O 2p": {"electrons_per_atom": 4.9, "centre_eV": -3.1, "lower_mark_eV": -6.0, "upper_mark_eV": -1.2}}, "shares_within_0.3_eV_of_the_valence_band_top_percent": {"O 2p": 38, "Hg 5d": 4, "W 5d": 3, "the rest": 56}, "shares_within_0.3_eV_of_the_conduction_band_bottom_percent": {"W 5d": 22, "O 2p": 9, "Hg 5d": 3, "the rest": 66}, "shares_of_the_highest_filled_state_percent": {"O 2p": 41, "Hg 5d": 4, "W 5d": 1, "the rest": 54}, "shares_of_the_lowest_empty_state_percent": {"W 5d": 23, "O 2p": 7, "Hg 5d": 3, "the rest": 67}}, "ground_state": {"method": "r²SCAN", "program": "our DFT code", "energy_above_hull_meV_per_atom": 0, "magnetic_order": "none"}, "notes_on_the_results": {"notes": ["The rest of the states lies in shells that aren't named, such as most elements' outer s, or in no orbital, as between the atoms. At the valence-band top and conduction-band bottom it is so large that the named shells are a poor description. Most metals' empty p shells aren't projected on, so their neighbours' counts and shares take in part of that weight.", "The remaining notes are on the crystal's structure and ground state.", "An estimate puts this formula's other structure higher. It rests on a stored DFT result in our DFT code's r²SCAN+rVV10, shifted by a fit to the scale of our DFT code's r²SCAN. Only the shift depends on a structure that a learned potential relaxed."]}, "run_times": {"this_property": ["Our DFT code, r²SCAN single point with density of states (14 atoms, 96 k-points, 1,053-point k-mesh for the density of states): 30 s on 16 vCPUs (AMD EPYC)."]}}